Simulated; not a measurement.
{"step": "MoBr4* + AlH3* → AlH3Br* + MoBr3*", "face": "Mo(110)", "about": "Part of a network of reactions for the thermal atomic layer deposition of Mo on itself. The slab was cut from the crystal at rev-vdW-DF2's lattice (a = 3.149 Å), and is 6.7 Å thick, with its lowest 50% of atoms held. In rev-vdW-DF2's tests of this slab with Cl, CO and an adatom, a finer k-mesh than the energies' moved an energy of adsorption by up to 0.03 eV (1.5%), a wider cell (where the site was the same) by 0.02 eV (0.8%), and more held layers by 0.02 eV (0.9%), where the percentages are of those energies' mean size. ", "method": "Plane-wave PAW DFT in our DFT code. rev-vdW-DF2 made the structures and vibrations, from starts that learned potentials proposed, and r²SCAN+rVV10, optB88-vdW and RPBE are single points on those structures. optB88-vdW is close kin to rev-vdW-DF2, so their agreement shows little, and RPBE has no dispersion, so it binds large fragments too weakly. A star marks what is adsorbed. Each fragment is alone in its cell on a clean face, where a film that grows is crowded and rough. Energies are electronic, with no zero-point energy unless they say so. The slab is Mo64, with its lowest 32 atoms held, in a cell of 1.12 nm² by 22.5 Å, with a dipole correction. Its k-mesh is 2×2 shifted for structures and 3×3 for energies, which are extrapolated from a Gaussian smearing of 0.2 eV. Each energy had a search for lower electronic states. rev-vdW-DF2's also tested for a magnet, and the other methods have spin only where it found one. Reactants and products are each at their lowest found, and apart, from runs that aren't among those timed here. For a metal complex that any cycle doses, a whole silane, H2, O2, O3 and N2O, that is only among the forms in which it lands from the gas.", "search": "The learned potential PET-MAD began 36 scans and 80 guesses with the bonds half made, and refined the lowest.", "known_errors": ["Against 9 binding energies of H, O and small molecules on Ru, Rh and Ir, derived from measurements, the mean absolute error was 0.33 eV (29% of the mean size) in rev-vdW-DF2, 0.49 (43%) in r²SCAN+rVV10, 0.33 (29%) in optB88-vdW and 0.29 (25%) in RPBE. In rev-vdW-DF2, all of them were too strong. RPBE's error is mostly that of NH₃ and two alkanes, which it binds too weakly or not at all. In rev-vdW-DF2, 7 differences between them of over 0.2 eV (0.61 on average) were 25% off, and 100% had the right sign. So rev-vdW-DF2 missed our pass mark (0.2 eV and 25%, with differences under 50% off and 85% right in sign). Trends between faces are barely tested. No measured case had a halogen, a precursor or a large ligand, or was on Mo or a compound.", "In all 26 whole reactions that were checked against tabulated enthalpies (of metal halides, carbonyls and RuO₄), all four methods put the way from the gaseous precursor to the film too far uphill, by a mean 1.6 to 1.9 eV a molecule (47% to 57% of the mean size). Their spread doesn't show this error, and how it's shared among the steps is unknown.", "A random 162 steps were searched again on PET-MAD alone, about three times as hard and from another seed. In rev-vdW-DF2 its top was over 0.1 eV lower (about 14% of a typical barrier) in 24, and that much higher in 11. Only 10 of the lower ones were converged saddles that lead to the products, and those were at most 0.5 eV lower.", "As a test of the program alone, VASP made r²SCAN+rVV10 single points on the same structures for 1099 steps of smaller fragments without spin. Its barriers differed from our DFT code's by a mean 0.004 eV (0.6% of their mean size), and by at most 0.03."], "outcome": "Its barrier is unknown, which doesn't show that the step is slow. The search with the potential found no path from these reactants to these products.", "notes": ["MoBr3* has no energy, as it relaxed to MoBr* + 2 Br*."], "doubts": ["Some of these results are doubtful; see the notes after them."], "notes_on_the_results": {"doubts": ["AlH3Br* is 0.43 eV higher in rev-vdW-DF2 in the lowest pose found with no bond past the usual limit."]}, "run_times": ["a search for a fragment's poses with the learned potential PET-MAD (69 atoms): 486 s on 16 vCPUs (AMD EPYC).", "a search for a step's saddles with the learned potential PET-MAD (73 atoms): 1,395 s on 16 vCPUs (AMD EPYC)."]}